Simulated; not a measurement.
{"series": "AlN with n Li on cation sites and n V on cation sites, in a cell of 48 formula units, stress-free", "what_changes": "the number n", "about": "These values are gathered from the members' own records, and the series may have further members that aren't given here. A pair of members is compared in the methods that have both. The methods disagree on it if two put it in opposite orders, each by more than any stated margin, and it's otherwise too close to tell if one is within that margin. Signs are counted likewise. A percentage is null where the mean size is within the margin. Agreement between methods doesn't show that they're right.", "quantities": [{"quantity": "the rock salt phase's energy over the wurtzite phase's, in meV per formula unit", "methods_and_checks": ["DFT, from structures that the learned potential PET-MAD proposed. Each semilocal functional has its own relaxations, and any other method is a single point on those of r²SCAN+rVV10. Rock salt's cations are always quasi-random. The nearest checks against measurements follow, for r²SCAN+rVV10. The dopant's share past which rock salt is lower than wurtzite, against where it first appears in films: 33% off on 4 values (mark 25%). This missed our marks. It's 49% against 35 to 40% in AlScN, 37% against 58% in ZnMgO, and 19% against 30% in AlCrN."], "members": [{"member": "n = 0 (Al48N48)", "r²SCAN+rVV10": 300.9, "r²SCAN": 342.2, "PBEsol": 208.7, "LDA": 194.0, "HSE06": 290.4, "RPA@r²SCAN": 313.4}, {"member": "n = 2 (Al44Li2V2N48)", "r²SCAN+rVV10": 245.6, "r²SCAN": 287.1, "PBEsol": 156.9, "LDA": 139.0, "HSE06": 245.1}, {"member": "n = 4 (Al40Li4V4N48)", "note": "Its own record lists a doubt. The search for electronic states lowered the wurtzite phase by 0.15 eV a cell in HSE06. The lower energy is used, but the atoms weren't relaxed again in that state. In r²SCAN+rVV10 the wurtzite phase has almost no gap, for which the run's four k-points are few.", "r²SCAN+rVV10": 103.9, "r²SCAN": 145.7, "PBEsol": 25.2, "LDA": 2.3, "HSE06": 108.1}, {"member": "n = 6 (Al36Li6V6N48)", "note": "The wurtzite phase isn't kept in r²SCAN, PBEsol and LDA. Its own record lists a doubt. The search for electronic states lowered the wurtzite phase by 0.64 eV a cell in r²SCAN+rVV10 and 1.23 eV a cell in HSE06. The lower energy is used, but the atoms weren't relaxed again in that state. In r²SCAN+rVV10 the wurtzite phase has almost no gap, for which the run's four k-points are few. In the r²SCAN+rVV10 relaxation's own k-point and electronic state, the rock salt phase lies at 27.9 meV per formula unit, and not 41.2.", "r²SCAN+rVV10": 41.2, "HSE06": 70.8}, {"member": "n = 8 (Al32Li8V8N48)", "note": "Its own record lists a doubt. The search for electronic states lowered the wurtzite phase by 0.47 eV a cell in r²SCAN+rVV10, 0.49 eV a cell in r²SCAN, 0.17 eV a cell in PBEsol, 0.06 eV a cell in LDA and 1.12 eV a cell in HSE06. The lower energy is used, but the atoms weren't relaxed again in that state. In r²SCAN+rVV10 the wurtzite phase has almost no gap, for which the run's four k-points are few. In the r²SCAN+rVV10 relaxation's own k-point and electronic state, the rock salt phase lies at -10.7 meV per formula unit, and not -0.9.", "r²SCAN+rVV10": -0.9, "r²SCAN": 42.5, "PBEsol": -69.8, "LDA": -97.7, "HSE06": 31.7}], "agreement": {"margin": 2.0, "all methods": {"on_each_member's_sign": {"agree": 4, "disagree": 1}, "on_each_pair's_order": {"agree": 10, "disagree": 0}}, "HSE06 against r²SCAN+rVV10": {"on_each_member's_sign": {"agree": 4, "disagree": 0, "too_close_to_tell": 1}, "on_each_pair's_order": {"agree": 10, "disagree": 0}, "mean_difference": 11.1, "mean_absolute_difference_as_percent_of_the_mean_size": 11.2, "mean_absolute_difference_in_changes_between_members_as_percent_of_their_mean_size": 14.4}, "r²SCAN against r²SCAN+rVV10": {"on_each_member's_sign": {"agree": 3, "disagree": 0, "too_close_to_tell": 1}, "on_each_pair's_order": {"agree": 6, "disagree": 0}, "mean_difference": 42.0, "mean_absolute_difference_as_percent_of_the_mean_size": 25.8, "mean_absolute_difference_in_changes_between_members_as_percent_of_their_mean_size": 0.6}, "PBEsol against r²SCAN+rVV10": {"on_each_member's_sign": {"agree": 3, "disagree": 0, "too_close_to_tell": 1}, "on_each_pair's_order": {"agree": 6, "disagree": 0}, "mean_difference": -82.1, "mean_absolute_difference_as_percent_of_the_mean_size": 50.4, "mean_absolute_difference_in_changes_between_members_as_percent_of_their_mean_size": 7.6}, "LDA against r²SCAN+rVV10": {"on_each_member's_sign": {"agree": 3, "disagree": 0, "too_close_to_tell": 1}, "on_each_pair's_order": {"agree": 6, "disagree": 0}, "mean_difference": -103.0, "mean_absolute_difference_as_percent_of_the_mean_size": 63.2, "mean_absolute_difference_in_changes_between_members_as_percent_of_their_mean_size": 3.4}}}, {"quantity": "the wurtzite phase's gap, in eV", "methods_and_checks": ["DFT, from structures that the learned potential PET-MAD proposed. Each semilocal functional has its own relaxations, and any other method is a single point on those of r²SCAN+rVV10. The gap counts a defect's level. The nearest checks against measurements follow. The HSE06 gap, against AlScN, AlBN, AlYN and ZnMgO films: 12% off on 13 values (mark 10%); the changes are 39% off; 7 of 8 go the right way. This missed our marks."], "members": [{"member": "n = 0 (Al48N48)", "r²SCAN+rVV10": 4.89, "r²SCAN": 4.9, "PBEsol": 4.11, "LDA": 4.42, "HSE06": 5.63, "G₀W₀@r²SCAN": 6.42}, {"member": "n = 2 (Al44Li2V2N48)", "r²SCAN+rVV10": 1.26, "r²SCAN": 1.25, "PBEsol": 1.07, "LDA": 1.05, "HSE06": 2.24}, {"member": "n = 4 (Al40Li4V4N48)", "note": "Its own record lists a doubt. The search for electronic states lowered the wurtzite phase by 0.15 eV a cell in HSE06. The lower energy is used, but the atoms weren't relaxed again in that state. In r²SCAN+rVV10 the wurtzite phase has almost no gap, for which the run's four k-points are few.", "r²SCAN+rVV10": 0.01, "r²SCAN": 0.01, "PBEsol": 0.01, "LDA": 0.01, "HSE06": 0.64}, {"member": "n = 6 (Al36Li6V6N48)", "note": "The wurtzite phase isn't kept in r²SCAN, PBEsol and LDA. Its own record lists a doubt. The search for electronic states lowered the wurtzite phase by 0.64 eV a cell in r²SCAN+rVV10 and 1.23 eV a cell in HSE06. The lower energy is used, but the atoms weren't relaxed again in that state. In r²SCAN+rVV10 the wurtzite phase has almost no gap, for which the run's four k-points are few.", "r²SCAN+rVV10": 0.03, "HSE06": 0.75}, {"member": "n = 8 (Al32Li8V8N48)", "note": "Its own record lists a doubt. The search for electronic states lowered the wurtzite phase by 0.47 eV a cell in r²SCAN+rVV10, 0.49 eV a cell in r²SCAN, 0.17 eV a cell in PBEsol, 0.06 eV a cell in LDA and 1.12 eV a cell in HSE06. The lower energy is used, but the atoms weren't relaxed again in that state. In r²SCAN+rVV10 the wurtzite phase has almost no gap, for which the run's four k-points are few.", "r²SCAN+rVV10": 0.05, "r²SCAN": 0.05, "PBEsol": 0.04, "LDA": 0.01, "HSE06": 0.66}], "agreement": {"margin": 0.03, "all methods": {"on_each_member's_sign": {"agree": 2, "disagree": 0, "too_close_to_tell": 3}, "on_each_pair's_order": {"agree": 7, "disagree": 0, "too_close_to_tell": 3}}, "HSE06 against r²SCAN+rVV10": {"on_each_member's_sign": {"agree": 3, "disagree": 0, "too_close_to_tell": 2}, "on_each_pair's_order": {"agree": 7, "disagree": 0, "too_close_to_tell": 3}, "mean_difference": 0.736, "mean_absolute_difference_as_percent_of_the_mean_size": 59.0, "mean_absolute_difference_in_changes_between_members_as_percent_of_their_mean_size": 7.7}, "r²SCAN against r²SCAN+rVV10": {"on_each_member's_sign": {"agree": 3, "disagree": 0, "too_close_to_tell": 1}, "on_each_pair's_order": {"agree": 6, "disagree": 0}, "mean_difference": 0.0, "mean_absolute_difference_as_percent_of_the_mean_size": 0.3, "mean_absolute_difference_in_changes_between_members_as_percent_of_their_mean_size": 0.4}, "PBEsol against r²SCAN+rVV10": {"on_each_member's_sign": {"agree": 3, "disagree": 0, "too_close_to_tell": 1}, "on_each_pair's_order": {"agree": 5, "disagree": 0, "too_close_to_tell": 1}, "mean_difference": -0.245, "mean_absolute_difference_as_percent_of_the_mean_size": 15.8, "mean_absolute_difference_in_changes_between_members_as_percent_of_their_mean_size": 15.9}, "LDA against r²SCAN+rVV10": {"on_each_member's_sign": {"agree": 2, "disagree": 0, "too_close_to_tell": 2}, "on_each_pair's_order": {"agree": 5, "disagree": 0, "too_close_to_tell": 1}, "mean_difference": -0.18, "mean_absolute_difference_as_percent_of_the_mean_size": 11.6, "mean_absolute_difference_in_changes_between_members_as_percent_of_their_mean_size": 10.0}}}, {"quantity": "the barrier to uniform reversal by the layered hexagonal structure, in meV per formula unit", "methods_and_checks": ["DFT, from structures that the learned potential PET-MAD proposed. Each semilocal functional has its own relaxations, and any other method is a single point on those of r²SCAN+rVV10. A barrier is its top over the starting state, so it leaves out the larger climb from any lower structure on the way. Barriers have no measured values. The nearest checks against measurements follow, for r²SCAN+rVV10. The steepest slope of a uniform reversal's energy against its polarisation, in stress-free cells, against alloy films' coercive fields: 4.0 times as large on 9 values (mark 50%). This missed our marks. In clamped AlScN it's 6 times. Films switch by nuclei and moving walls. That slope's relative changes, against those of coercive fields: the changes are 39% off; 12 of 14 go the right way. This met our marks."], "members": [{"member": "n = 0 (Al48N48)", "r²SCAN+rVV10": 226.2, "r²SCAN": 234.8, "PBEsol": 194.5, "LDA": 194.1, "HSE06": 223.6, "RPA@r²SCAN": 243.0}, {"member": "n = 2 (Al44Li2V2N48)", "r²SCAN+rVV10": 167.9, "r²SCAN": 176.8, "PBEsol": 138.4, "LDA": 134.8, "HSE06": 169.2}, {"member": "n = 4 (Al40Li4V4N48)", "note": "Its own record lists a doubt. The search for electronic states lowered the wurtzite phase by 0.15 eV a cell in HSE06. The lower energy is used, but the atoms weren't relaxed again in that state. In r²SCAN+rVV10 the wurtzite phase has almost no gap, for which the run's four k-points are few. In r²SCAN+rVV10 the top of the route by the layered hexagonal structure has almost no gap, for which the run's four k-points are few.", "r²SCAN+rVV10": 83.4, "r²SCAN": 92.4, "PBEsol": 59.2, "LDA": 53.6, "HSE06": 86.9}, {"member": "n = 6 (Al36Li6V6N48)", "note": "The wurtzite phase isn't kept in r²SCAN, PBEsol and LDA. Its own record lists a doubt. The search for electronic states lowered the wurtzite phase by 0.64 eV a cell in r²SCAN+rVV10 and 1.23 eV a cell in HSE06. The lower energy is used, but the atoms weren't relaxed again in that state. In r²SCAN+rVV10 the wurtzite phase has almost no gap, for which the run's four k-points are few. In images of the route by the layered hexagonal structure, the DFT code warned of changed_order. The search for electronic states lowered the top of the route by the layered hexagonal structure by 0.64 eV a cell in r²SCAN+rVV10 and 1.27 eV a cell in HSE06. The lower energy is used, but the atoms weren't relaxed again in that state.", "r²SCAN+rVV10": 57.2, "HSE06": 64.4}, {"member": "n = 8 (Al32Li8V8N48)", "note": "No value, as the reversed state had 1 of its 24 columns turn back."}], "agreement": {"margin": 2.0, "all methods": {"on_each_member's_sign": {"agree": 4, "disagree": 0}, "on_each_pair's_order": {"agree": 6, "disagree": 0}}, "HSE06 against r²SCAN+rVV10": {"on_each_member's_sign": {"agree": 4, "disagree": 0}, "on_each_pair's_order": {"agree": 6, "disagree": 0}, "mean_difference": 2.35, "mean_absolute_difference_as_percent_of_the_mean_size": 2.7, "mean_absolute_difference_in_changes_between_members_as_percent_of_their_mean_size": 5.3}, "r²SCAN against r²SCAN+rVV10": {"on_each_member's_sign": {"agree": 3, "disagree": 0}, "on_each_pair's_order": {"agree": 3, "disagree": 0}, "mean_difference": 8.83, "mean_absolute_difference_as_percent_of_the_mean_size": 5.5, "mean_absolute_difference_in_changes_between_members_as_percent_of_their_mean_size": 0.3}, "PBEsol against r²SCAN+rVV10": {"on_each_member's_sign": {"agree": 3, "disagree": 0}, "on_each_pair's_order": {"agree": 3, "disagree": 0}, "mean_difference": -28.5, "mean_absolute_difference_as_percent_of_the_mean_size": 17.9, "mean_absolute_difference_in_changes_between_members_as_percent_of_their_mean_size": 5.3}, "LDA against r²SCAN+rVV10": {"on_each_member's_sign": {"agree": 3, "disagree": 0}, "on_each_pair's_order": {"agree": 3, "disagree": 0}, "mean_difference": -31.7, "mean_absolute_difference_as_percent_of_the_mean_size": 19.9, "mean_absolute_difference_in_changes_between_members_as_percent_of_their_mean_size": 2.3}}}, {"quantity": "the barrier on the lowest free path found, in meV per formula unit", "methods_and_checks": ["DFT, from structures that the learned potential PET-MAD proposed. Each semilocal functional has its own relaxations, and any other method is a single point on those of r²SCAN+rVV10. A barrier is its top over the starting state, so it leaves out the larger climb from any lower structure on the way. On a free path the rows of atoms needn't reverse in step, so its barrier depends on the cell's size. The main method is r²SCAN+rVV10. The other methods have only the saddle that is highest in the main one. Barriers have no measured values. The nearest checks against measurements follow, for r²SCAN+rVV10. The steepest slope of a uniform reversal's energy against its polarisation, in stress-free cells, against alloy films' coercive fields: 4.0 times as large on 9 values (mark 50%). This missed our marks. In clamped AlScN it's 6 times. Films switch by nuclei and moving walls. That slope's relative changes, against those of coercive fields: the changes are 39% off; 12 of 14 go the right way. This met our marks."], "members": [{"member": "n = 0 (Al48N48)", "r²SCAN+rVV10": 95.0, "r²SCAN": 91.4, "PBEsol": 92.5, "LDA": 96.0, "HSE06": 92.0}, {"member": "n = 2 (Al44Li2V2N48)", "r²SCAN+rVV10": 83.1, "r²SCAN": 79.1, "PBEsol": 81.5, "LDA": 84.7, "HSE06": 78.9}, {"member": "n = 4 (Al40Li4V4N48)", "note": "Its own record lists a doubt. The search for electronic states lowered the wurtzite phase by 0.15 eV a cell in HSE06. The lower energy is used, but the atoms weren't relaxed again in that state. In r²SCAN+rVV10 the wurtzite phase has almost no gap, for which the run's four k-points are few. The search for electronic states lowered the free path's top by 0.04 eV a cell in r²SCAN+rVV10 and 0.04 eV a cell in r²SCAN. The lower energy is used, but the atoms weren't relaxed again in that state. In the free path's top the DFT code warned of lost_moment and lower_state_not_reached. In r²SCAN+rVV10 the free path's top has almost no gap, for which the run's four k-points are few.", "r²SCAN+rVV10": 66.1, "r²SCAN": 63.4, "PBEsol": 63.9, "HSE06": 67.7}, {"member": "n = 6 (Al36Li6V6N48)", "note": "The wurtzite phase isn't kept in r²SCAN, PBEsol and LDA. Its own record lists a doubt. The search for electronic states lowered the wurtzite phase by 0.64 eV a cell in r²SCAN+rVV10 and 1.23 eV a cell in HSE06. The lower energy is used, but the atoms weren't relaxed again in that state. In r²SCAN+rVV10 the wurtzite phase has almost no gap, for which the run's four k-points are few. The search for electronic states lowered the free path's top by 0.49 eV a cell in r²SCAN+rVV10 and 1.08 eV a cell in HSE06. The lower energy is used, but the atoms weren't relaxed again in that state. In the r²SCAN+rVV10 relaxation's own k-point and electronic state, the free path's top lies at 46.1 meV per formula unit, and not 49.5.", "r²SCAN+rVV10": 49.5, "HSE06": 58.9}, {"member": "n = 8 (Al32Li8V8N48)", "note": "No value, for a reason that its own record gives."}]}, {"quantity": "the polarisation that reverses by the layered hexagonal structure, in μC/cm²", "methods_and_checks": ["DFT, from structures that the learned potential PET-MAD proposed. Each semilocal functional has its own relaxations, and any other method is a single point on those of r²SCAN+rVV10. The nearest checks against measurements follow, for r²SCAN+rVV10. The polarisation, against the remanent one of AlScN, AlBN, AlYN, AlGdN, GaScN and ZnMgO films: 7% off on 15 values (mark 10%); the changes are 37% off; 6 of 6 go the right way. This met our marks."], "members": [{"member": "n = 0 (Al48N48)", "r²SCAN+rVV10": 135.0, "r²SCAN": 134.7, "PBEsol": 133.8, "LDA": 136.0}, {"member": "n = 2 (Al44Li2V2N48)", "r²SCAN+rVV10": 133.8, "r²SCAN": 133.6, "PBEsol": 132.5, "LDA": 134.6}, {"member": "n = 4 (Al40Li4V4N48)", "note": "No value, for a reason that its own record gives."}, {"member": "n = 6 (Al36Li6V6N48)", "note": "No value, for a reason that its own record gives."}, {"member": "n = 8 (Al32Li8V8N48)", "note": "No value, as the reversed state had 1 of its 24 columns turn back."}], "agreement": {"margin": 0.3, "all methods": {"on_each_member's_sign": {"agree": 2, "disagree": 0}, "on_each_pair's_order": {"agree": 1, "disagree": 0}}, "r²SCAN against r²SCAN+rVV10": {"on_each_member's_sign": {"agree": 2, "disagree": 0}, "on_each_pair's_order": {"agree": 1, "disagree": 0}, "mean_difference": -0.25, "mean_absolute_difference_as_percent_of_the_mean_size": 0.2, "mean_absolute_difference_in_changes_between_members_as_percent_of_their_mean_size": 8.3}, "PBEsol against r²SCAN+rVV10": {"on_each_member's_sign": {"agree": 2, "disagree": 0}, "on_each_pair's_order": {"agree": 1, "disagree": 0}, "mean_difference": -1.25, "mean_absolute_difference_as_percent_of_the_mean_size": 0.9, "mean_absolute_difference_in_changes_between_members_as_percent_of_their_mean_size": 8.3}, "LDA against r²SCAN+rVV10": {"on_each_member's_sign": {"agree": 2, "disagree": 0}, "on_each_pair's_order": {"agree": 1, "disagree": 0}, "mean_difference": 0.9, "mean_absolute_difference_as_percent_of_the_mean_size": 0.7, "mean_absolute_difference_in_changes_between_members_as_percent_of_their_mean_size": 16.7}}}]}